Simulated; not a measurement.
{"formula": "Co2B", "space_group": "I4/mcm", "property": "orbital make-up of the electronic states", "method": {"name": "r²SCAN, with Löwdin's projections of the states", "program": "our DFT code", "known_error": "In our tests on 61 crystals, our DFT code and VASP agreed within 0.05 eV on a centre and 1 point on a share nine times in ten, but another choice of orbitals often changes a share by 10 to 60% of itself, and typically moves a centre by 0.1 eV, or by 0.3 for an early metal's d and 0.7 for a metal's p."}, "notes": ["Our DFT code projects the states on free atoms' orbitals, made orthogonal by Löwdin's method, and our own script averages over energy, so counts and shares are approximate.", "A shell's centre is the mean energy of the middle 80% of its filled states, over all its element's atoms, and its marks are the means around their 10% and 90% points. Its count includes its share of the bonds, so a formally empty shell has one too.", "Energies are from the Fermi level, and states are counted down to −12 eV, or −17 for B 2p. A shell may have gaps between its marks, so its centre is a mean and needn't be a level. Weight in a distant band can pull a mark far out, and the centre too.", "Densities of states are of both spins, and are converged to about 5%, except beside narrow peaks and in dips. Those at the Fermi level are averaged over about 0.1 eV, so beside a steep edge they take in its tail.", "The rest of the states lies in shells that aren't named, such as most elements' outer s, or in no orbital, as between the atoms. Most metals' empty p shells aren't projected on, so their neighbours' counts and shares take in part of that weight.", "The remaining notes are on the crystal's structure and ground state.", "r²SCAN puts the magnetic metals Cr, Fe and Co too low in energy beside many of their compounds, so one that has been made can seem unstable, most of all where that element is among its competing phases.", "r²SCAN can give a metal moments that are too large, or that the real one lacks, and can choose the wrong order."], "structure": {"cell": {"a": 4.925, "c": 4.256}, "sites": [["Co", "8h", 0.1688, 0.6688, 0], ["B", "4a", 0, 0, 0.25]], "relaxed_in": "r²SCAN", "starting_structure": "a measured one from the Crystallography Open Database"}, "values": {"filled_shells": {"Co 3d": {"electrons_per_atom": 7.8, "centre_eV": -2.8, "lower_mark_eV": -5.2, "upper_mark_eV": -0.8}, "B 2p": {"electrons_per_atom": 2.7, "centre_eV": -5.41, "lower_mark_eV": -9.1, "upper_mark_eV": -2.2}}, "states_at_the_fermi_level_per_eV_per_atom": 0.41, "mean_states_per_eV_per_atom_in_ranges_from_the_fermi_level": {"−1.5 to 0 eV": 0.8, "−0.3 to 0 eV": 0.57, "0 to 0.3 eV": 0.51, "0 to 1.5 eV": 0.68}, "shares_at_the_fermi_level_percent": {"Co 3d": 85, "B 2p": 9, "the rest": 6}, "states_at_the_fermi_level_per_eV_per_atom_of_its_element": {"Co 3d": 0.52, "B 2p": 0.11}}, "ground_state": {"method": "r²SCAN", "program": "our DFT code", "energy_above_hull_meV_per_atom": 9, "magnetic_order": "ferromagnetic"}, "notes_on_the_results": {"notes": ["Within 1.5 eV of the Fermi level the density of states, per eV and atom and averaged over about 0.1 eV, is highest (1.19) at the lower end of that range. Within 1.5 eV of the Fermi level it is lowest (0.39) at the upper end of that range."]}, "run_times": {"this_property": ["Our DFT code, r²SCAN single point with density of states (6 atoms, 11×11×11 k-mesh, 20×20×20 k-mesh for the density of states, spin-polarised): 42 s on 16 vCPUs (AMD EPYC)."]}}